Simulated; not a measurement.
{"formula": "NaLi2PS4", "space_group": "I-42m", "property": "relaxed structure and formation energy", "method": {"name": "r²SCAN", "program": "dft", "known_error": "On compounds other than oxides and halides in our tests, it missed measured formation enthalpies by 0.06 eV per atom and volumes by 1.6% on average. Its competing phases and elements may have used any of our builds. Put on one zero, their energies agreed within 0.13 meV per atom in nine of ten, but about one magnetic run in fifty ended in another state."}, "notes": ["A learned potential took the relaxation's first steps, and DFT finished it. No distortion of lower symmetry was looked for, except any that an order of spins or orbitals brings, so the crystal may be unstable against one.", "The hull is built from a list of measured and predicted phases of these elements, in the same method. Most of those were relaxed by a learned potential and then loosely by DFT, which in a few left the potential's cell as it was.", "The formation energy is relative to bcc Na, bcc Li, black P (measured enthalpies usually start from red P or else from white P, which lies higher) and orthorhombic S₈.", "Our list of phases has no other structure of this formula, so none was compared.", "The gap in r²SCAN is typically 20 to 30% too narrow, by our tests."], "structure": {"cell": {"a": 6.263, "c": 8.149}, "sites": [["Na", "2a", 0, 0, 0], ["Li", "4d", 0, 0.5, 0.25], ["P", "2b", 0, 0, 0.5], ["S", "8i", 0.1914, 0.1914, 0.3584]], "relaxed_in": "r²SCAN", "before_relaxation": {"source": "a calculated one, made by putting other elements into a structure from the Materials Project or the Crystallography Open Database and relaxing it with the learned potential PET-OMat", "space_group": "I-42m", "cell": {"a": 6.255, "c": 8.322}, "sites": [["Na", "2a", 0, 0, 0], ["Li", "4d", 0, 0.5, 0.25], ["P", "2b", 0, 0, 0.5], ["S", "8i", 0.1924, 0.1924, 0.3603]]}}, "values": {"formation_energy_eV_per_atom": -1.088, "energy_above_hull_meV_per_atom": 0, "cohesive_energy_eV_per_atom": 3.52, "band_gap_eV": 2.85, "gap_is_direct": true, "least_direct_gap_eV": 2.85, "density_g_per_cm3": 2.04, "volume_Å3_per_atom": 19.98, "magnetic_order": "none", "dimensions_of_bonding": 3, "is_polar": false, "nearest_neighbours_Å": {"P–S": 2.05, "Li–S": 2.44, "Na–S": 2.97}, "neighbours": {"Na": "8 S (4 at 2.97 and 4 at 3.38 Å) [distorted NaS₈ triangular dodecahedron]", "Li": "4 S at 2.44 Å [LiS₄, with angles of 98 and 138°]", "P": "4 S at 2.05 Å", "S": "1 P at 2.05 Å, 2 Li at 2.44 Å and 2 Na at 2.97 and 3.38 Å"}, "shortest_distances_of_other_pairs_Å": {"Na–Li": 3.74}, "lowest_mixture_of_other_formulas": [{"formula": "Li3PS4", "space_group": "Pmn2_1", "share_of_atoms": 0.667, "formation_energy_eV_per_atom": -1.08, "structure_is_from": "OQMD"}, {"formula": "Na3PS4", "space_group": "P-42_1c", "share_of_atoms": 0.333, "formation_energy_eV_per_atom": -1.055, "structure_is_from": "the Materials Project"}], "energy_above_that_mixture_meV_per_atom": -17}, "notes_on_the_results": {"notes": ["Through its 8 S, Na shares edges with 8 Li and 2 P, and corners with 8 Na and 4 P. Through its 4 S, Li shares edges with 4 Na, and corners with 4 Li (Li–S–Li 130°) and 4 P. Through its 4 S, P shares edges with 2 Na, and corners with 4 Na and 8 Li.", "The relaxed crystal is itself among the listed phases, one from Alexandria.", "No moments survive from a start with parallel spins.", "The band gap is direct, at the zone-boundary point k = (0, 0, 1). Here k is in the reciprocal axes of the conventional cell."]}, "run_times": {"relaxation_and_ground_state": ["The learned potential PET-MAD, first guess at the structure, which DFT may not use (8 atoms): 15 s on 4 vCPUs (AMD EPYC).", "r²SCAN single point, 2 runs (8 atoms): 5 s (75 k-points, spin-polarised) and 8 s (6×6×6 k-mesh) on 4 vCPUs (AMD EPYC).", "r²SCAN relaxation (8 atoms, 75 k-points, 6 steps): 10 s on 4 vCPUs (AMD EPYC).", "r²SCAN single point with band energies, 3 runs (8 atoms, 75 k-points): from 5 s (bands at 17 k-points) to 9 s (bands at 59 k-points) on 4 vCPUs (AMD EPYC), summing to 20 s.", "Together these used 3.9 vCPU-minutes."]}}